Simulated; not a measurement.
{"formula": "In2BiTe", "space_group": "R-3m", "property": "phonon-limited electrical resistivity", "method": {"name": "Harmonic phonons and their coupling to the electrons by linear response in PBEsol, with spin–orbit coupling, and then the Boltzmann equation, whose result our own script scales to the converged plasma energy", "program": "dft", "known_error": "In our tests on 16 heavy metals it gave 0.6 to 1.3 times the measured resistivities, and typically 0.85 times."}, "notes": ["The mesh of phonons stands for a supercell 12 Å wide. The electrons' smearing of 0.4 eV, with which the phonons were calculated, can hide a weak charge-density wave. For the sums over the Fermi surface, the phonons and their coupling were interpolated onto a much denser mesh.", "The resistivity that is given without an axis is the inverse of the conductivity's mean over directions, the mean free path is a mean too, and the plasma energy a root mean square.", "In our tests on 19 superconductors, which were without spin–orbit coupling, λ in PBEsol missed the value inferred from experiment by a factor of 1.4 on average.", "It's in PBEsol since we don't run r²SCAN's linear response with spin–orbit coupling."], "caution": "Some of these results are doubtful; see the notes after them.", "structure": {"cell": {"a": 4.355, "c": 21.745}, "sites": [["In", "6c", 0, 0, 0.2514], ["Bi", "3a", 0, 0, 0], ["Te", "3b", 0, 0, 0.5]], "relaxed_in": "r²SCAN+rVV10", "starting_structure": "a calculated one from the Alexandria database"}, "values": {"resistivity_300K_microohm_cm": 30, "resistivity_by_axis_300K_microohm_cm": {"a": 33, "c": 26}, "resistivity_rise_300K_percent_per_K": 0.34, "resistivity_77K_microohm_cm": 6.9, "resistivity_of_8nm_wire_along_best_of_three_axes_300K_microohm_cm": 47, "current_weighted_mean_free_path_300K_nm": 5.5, "drude_lifetime_300K_fs": 5.1, "electronic_thermal_conductivity_by_wiedemann_franz_300K_W_per_m_K": 24, "plasma_energy_eV": 5.6, "plasma_energy_by_axis_eV": {"a": 5.4, "c": 6.0}, "root_mean_square_fermi_speed_1e6_m_per_s": 0.86, "states_of_both_spins_at_fermi_level_per_eV_per_atom": 0.49, "electron_phonon_coupling_lambda": 0.81, "transport_electron_phonon_coupling": 0.82, "phonon_energy_below_which_half_of_the_transport_coupling_lies_meV": 8.3, "phonon_energy_below_which_half_of_the_resistivity_at_77K_lies_meV": 7.4}, "ground_state": {"method": "r²SCAN+rVV10", "program": "dft", "energy_above_hull_meV_per_atom": 48, "magnetic_order": "none"}, "notes_on_the_results": {"notes": ["The values aren't for the structure given, but for the one to which it relaxes again in PBEsol without dispersion forces or spin–orbit coupling, where its volume is 1.1% smaller and its cell's proportions change by 3%.", "The density of states is averaged over much less than 0.1 eV, and a mean over that range differs from it.", "In μΩ cm, the resistivity is 1207 times the transport coupling, λ_tr, over the square of the plasma energy in eV, times 0.99 for how fully 300 K excites the phonons, and times 0.98 for the rest: the current favours the states that scatter least, and the bands change within kT of the Fermi level. The rise with temperature and the value at 77 K are by Ziman's formula, which at 77 K lay 10 to 80% above the full Boltzmann equation in our tests.", "The wire is a square one along c, the best of three directions at right angles, whose walls scatter every electron diffusely. Wires in other directions may differ: in our two tests on cubic metals, they gave up to 7% more in NiAl, and about twice as much in ReO₃.", "The mean free path isn't scaled to the converged plasma energy, and its convergence with the mesh for the Fermi surface wasn't checked. With an eighth of the points on the mesh for the Fermi surface, the resistivity comes out 1% higher, and the wire's differs by 1%. The full mesh's density of states is within 3% of the converged one. The phonons' own mesh wasn't refined. At q = (0, 0, 1.5) and q = (0.5, 0, 0.5) in the reciprocal axes of the cell that is given, where a distortion would double the primitive cell, the phonons are merely interpolated, so an instability there could be missed."]}, "run_times": {"this_property": ["PBEsol single point (4 atoms, 108 k-points): 8 s on 4 vCPUs (Intel Xeon).", "PBEsol relaxation (4 atoms, 392 k-points, 5 steps): 17 s on 4 vCPUs (Intel Xeon).", "PBEsol relaxation (4 atoms, 2,048 k-points, 5 steps): 38 s on 16 vCPUs (Intel Xeon).", "PBEsol+SOC DFPT electron–phonon coupling with its ground state, Boltzmann resistivity and Eliashberg equations (4 atoms, 432 k-points, 16-point q-mesh, 8,192-point fine k- and q-mesh): 12 min on 60 vCPUs (Intel Xeon).", "Together these used 12 vCPU-hours."]}}